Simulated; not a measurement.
{"formula": "(C4N2S6F4)(AsF6)2", "space_group": "P-1", "property": "electric field gradients and quadrupole couplings", "method": {"name": "r²SCAN+rVV10", "program": "dft", "known_error": "In our tests on 74 crystals, 83 quadrupole couplings of various elements lay typically 10% from the measured ones, and within 25% four times in five, though small ones can be far off."}, "notes": ["The gradients are for atoms at rest. Vzz is the tensor's principal value of largest size. A coupling is the size of eQVzz/h, for the isotope's tabulated quadrupole moment Q (Stone, IAEA, INDC(NDS)-0833, 2021). A site's number counts its element's sites in the structure's order."], "caution": "Some of these results are doubtful; see the notes after them.", "structure": {"cell": {"a": 6.52, "b": 7.329, "c": 9.435, "alpha": 102.79, "beta": 97.33, "gamma": 106.64}, "sites": [["C", "2i", 0.0129, 0.311, 0.3229], ["C", "2i", 0.0536, 0.6147, 0.5317], ["As", "2i", 0.4517, 0.2077, 0.7716], ["N", "2i", 0.0733, 0.6625, 0.7974], ["S", "2i", -0.0001, 0.2682, 0.0492], ["S", "2i", 0.2132, 0.1981, 0.3336], ["S", "2i", 0.2527, 0.1634, 0.1197], ["F", "2i", -0.0141, 0.7002, 0.4313], ["F", "2i", 0.2097, 0.2222, 0.8298], ["F", "2i", 0.2713, 0.6556, 0.5523], ["F", "2i", 0.2963, 0.0518, 0.6026], ["F", "2i", 0.3094, 0.8142, 0.281], ["F", "2i", 0.4248, 1.0022, 0.8424], ["F", "2i", 0.3965, 0.6402, 0.0558], ["F", "2i", 0.4737, 0.4109, 0.7031]], "relaxed_in": "r²SCAN+rVV10", "starting_structure": "a measured one from the Crystallography Open Database"}, "values": {"sites": {"C1": {"Vzz_1e21_V_per_m2": -1.93, "asymmetry": 0.34}, "C2": {"Vzz_1e21_V_per_m2": -3.49, "asymmetry": 0.86}, "As": {"Vzz_1e21_V_per_m2": -1.27, "asymmetry": 0.82, "Vzz_axis": "towards a neighbouring F", "isotope": "75As", "quadrupole_coupling_size_MHz": 9.57, "highest_NQR_line_MHz": 5.3}, "N": {"Vzz_1e21_V_per_m2": -7.38, "asymmetry": 0.31, "isotope": "14N", "quadrupole_coupling_size_MHz": 3.65, "highest_NQR_line_MHz": 3.02}, "S1": {"Vzz_1e21_V_per_m2": 22.5, "asymmetry": 0.56, "isotope": "33S", "quadrupole_coupling_size_MHz": 37.7, "highest_NQR_line_MHz": 19.8}, "S2": {"Vzz_1e21_V_per_m2": 20.5, "asymmetry": 0.74, "isotope": "33S", "quadrupole_coupling_size_MHz": 34.5, "highest_NQR_line_MHz": 18.8}, "S3": {"Vzz_1e21_V_per_m2": 18.6, "asymmetry": 0.99, "isotope": "33S", "quadrupole_coupling_size_MHz": 31.2, "highest_NQR_line_MHz": 17.9}, "F1": {"Vzz_1e21_V_per_m2": 28.6, "asymmetry": 0.08}, "F2": {"Vzz_1e21_V_per_m2": 18.8, "asymmetry": 0.08}, "F3": {"Vzz_1e21_V_per_m2": 28.9, "asymmetry": 0.06}, "F4": {"Vzz_1e21_V_per_m2": 19.7, "asymmetry": 0.04}, "F5": {"Vzz_1e21_V_per_m2": 19.2, "asymmetry": 0.05}, "F6": {"Vzz_1e21_V_per_m2": 18.3, "asymmetry": 0.09}, "F7": {"Vzz_1e21_V_per_m2": 19.3, "asymmetry": 0.02}, "F8": {"Vzz_1e21_V_per_m2": 19.8, "asymmetry": 0.02}}}, "ground_state": {"method": "r²SCAN+rVV10", "program": "dft", "energy_above_hull_meV_per_atom": 122, "magnetic_order": "none"}, "notes_on_the_results": {"notes": ["By Löwdin's projections, As's p orbital along the axis of Vzz holds 0.56 electrons, and the two across it 0.56 each on average. These counts move charge from anions to cations, so they compare only between sites with like neighbours, and to about 0.03 electron. In our tests an imbalance of under 0.2 electron followed the gradient poorly.", "Where the asymmetry is near 1, Vzz's sign and axis say little.", "The remaining notes are on the crystal's structure and ground state.", "Its volume ends 6% smaller than in the measured structure from which it began. The calculation leaves out thermal and zero-point expansion.", "In our tests on crystals of molecules, so narrow a gap in r²SCAN+rVV10 was typically 25 to 40% narrower than HSE06's, which may itself be too narrow."]}, "run_times": {"this_property": ["r²SCAN+rVV10 single point with electric field gradients (30 atoms, 120 k-points): 11 s on 16 vCPUs (AMD EPYC).", "r²SCAN+rVV10 single point (30 atoms, 120 k-points): 61 s on 16 vCPUs (Intel Xeon).", "Together these used 19 vCPU-minutes."]}}